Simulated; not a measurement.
{"material": "amorphous As₂₄Sn₁₀Se₆₆", "family": "selector and phase-change alloys", "design": {"base": "Se", "second": "As", "second_percent": 24, "third": "Sn", "third_percent": 10, "fourth": null, "fourth_percent": 0}, "nominal_atomic_percent": {"As": 24.0, "Se": 66.0, "Sn": 10.0}, "method": "One cell of this glass, which learned potentials quenched from the melt and DFT then relaxed. One cell's values scatter about the glass's. The melts were cooled under a load, which was chosen to bring six trial glasses near their measured densities. So fast a quench leaves more disorder than a real glass has, and the composition may really crystallise or unmix. VASP then calculated the cells in r²SCAN+rVV10 at one k-point, without spin. A cell counts as relaxed if no force is over 0.15 eV/Å. A learned potential proposes how the ions follow a strain or a field, and directions in which it slides are pinned. That can leave one cell's modulus a fifth too high. The moduli are Voigt's averages, an upper bound. Neighbours are counted within 0.4 Å of the sum of their covalent radii but not across four-membered rings, and their means are over the atoms. The mean bond length averages each kind of bond's median. The formation energy is from the elements' crystals and molecules, whose runs had their own cutoff and k-meshes, with no correction. The electrons' responses are plain r²SCAN's. The spectrum is of independent electrons on a finer mesh, with the empty bands raised by HSE06's shift. Tauc's line is fitted where α is 100,000 to 400,000 per cm. The index is at 1550 nm, from that spectrum alone. The index leaves out the defects' absorption, below the Tauc gap or under 0.25 eV in r²SCAN. A nearly gapless cell's index can be a fifth from the others'.", "check_against_measurements": {"summary": "Against measurements on chalcogenide films and glasses, this method's mean error, and its root-mean-square error in a change, were: density 3% low and 4% (32 cases, and 1 with no value); Young's modulus 14% low and 20% (32 cases); index 7% high and 11% (18 cases); dielectric constant κ 4% high and 24% (8 cases, and 2 with no value); Tauc gap 22% low and 29% (27 cases). Over amorphous materials of all sorts, they were 1% high and 2% for 50 bond lengths, and 1% high and 13% for 53 coordination numbers. Between like materials the Tauc gap did no better than predicting no change. There were too few cases to judge dielectric constant κ. No formation energy or thermal conductivity was compared.", "properties": {"density": {"bar": "met", "least_change_taken_as_resolved": "10%"}, "Young's modulus": {"bar": "missed, with an error in a change of 20%, against a bar of 13% and 44% for predicting no change", "least_change_taken_as_resolved": "22%"}, "refractive index": {"bar": "missed, with an error in a change of 11%, against a bar of 3.5% and 22% for predicting no change", "least_change_taken_as_resolved": "13%"}, "mean bond length": {"bar": "missed, with an error in a change of 2.7% among films, against a bar of 2% and 22% for predicting no change", "least_change_taken_as_resolved": "4%"}, "mean coordination number": {"bar": "missed, with an error in a change of 13% (15% among films), against a bar of 10% and 69% for predicting no change", "least_change_taken_as_resolved": "17%"}}, "failed": {"Tauc gap, between like materials": "an error in a change of 29%, against a bar of 9% and 24% for predicting no change"}}, "atoms_in_the_cell": {"As": 24, "Se": 66, "Sn": 10}, "density_g_per_cm3": 4.532, "youngs_modulus_gpa": 14.935, "mean_coordination": 2.48, "mean_bond_length_angstrom": 2.476, "formation_energy_ev_per_atom": -0.094, "bulk_modulus_gpa": 11.846, "shear_modulus_gpa": 5.789, "failures": [], "structure_from_the_learned_potential": {"cubic_cell_side_angstrom": 14.436, "positions_angstrom": {"As": [[8.399, 11.431, 12.439], [13.174, 11.402, 1.175], [12.865, 8.543, 12.781], [1.986, 7.984, 11.986], [6.511, 4.666, 10.971], [3.719, 5.62, 2.506], [10.585, 5.304, 8.166], [14.11, 13.259, 9.918], [13.822, 5.869, 7.604], [4.468, 9.228, 6.991], [6.789, 1.443, 1.065], [3.586, 1.084, 11.717], [4.565, 12.587, 7.648], [8.304, 1.912, 7.495], [10.238, 1.937, 0.562], [1.227, 3.107, 1.368], [11.773, 6.154, 0.852], [4.943, 13.097, 0.012], [5.907, 11.18, 4.27], [2.923, 6.152, 6.776], [9.048, 8.052, 10.256], [13.486, 7.378, 9.581], [0.068, 0.999, 13.188], [6.578, 13.649, 9.857]], "Se": [[3.008, 13.403, 10.599], [6.26, 2.67, 9.63], [8.214, 3.024, 14.275], [12.68, 10.336, 6.065], [6.635, 9.968, 6.257], [7.452, 1.113, 11.088], [1.495, 2.268, 11.693], [2.884, 14.136, 8.355], [3.24, 0.328, 13.957], [5.585, 14.102, 6.093], [9.137, 13.669, 12.858], [11.656, 6.528, 3.247], [4.138, 7.575, 5.268], [11.922, 3.382, 13.807], [5.608, 9.369, 2.73], [12.374, 1.688, 12.198], [9.561, 0.458, 5.778], [8.609, 6.682, 8.277], [11.715, 5.877, 10.273], [9.352, 6.295, 3.445], [8.467, 0.061, 2.023], [3.018, 9.241, 10.192], [0.653, 6.254, 10.997], [0.114, 13.115, 12.375], [0.264, 11.98, 2.991], [0.225, 10.772, 7.301], [10.059, 2.112, 9.13], [11.315, 10.421, 13.215], [3.241, 11.15, 6.156], [1.627, 3.019, 6.814], [3.771, 11.058, 13.764], [11.778, 6.805, 6.63], [5.023, 3.977, 12.758], [3.431, 4.161, 5.583], [4.242, 13.125, 2.351], [8.559, 12.708, 8.785], [4.901, 5.703, 9.514], [10.717, 9.613, 9.585], [11.51, 10.531, 2.669], [6.299, 7.983, 12.803], [14.396, 10.811, 9.625], [7.688, 10.814, 0.252], [13.053, 13.845, 6.988], [8.392, 3.785, 6.066], [6.237, 2.537, 3.171], [9.9, 7.274, 14.301], [13.557, 7.727, 0.488], [7.162, 9.428, 9.511], [6.066, 5.893, 1.908], [14.299, 2.055, 8.854], [3.618, 3.467, 1.403], [10.673, 3.072, 2.634], [6.148, 12.117, 11.663], [11.602, 12.486, 5.692], [12.331, 13.639, 0.83], [0.76, 6.968, 5.994], [0.493, 9.783, 12.663], [8.291, 11.736, 4.071], [8.677, 8.53, 3.561], [13.99, 0.852, 3.593], [0.469, 4.718, 3.029], [1.686, 1.16, 2.695], [11.751, 13.349, 10.194], [2.82, 6.953, 0.631], [1.392, 9.922, 2.954], [11.926, 3.39, 5.721]], "Sn": [[14.315, 3.031, 4.894], [3.579, 10.674, 1.828], [10.242, 9.13, 7.038], [7.872, 12.945, 6.305], [9.667, 9.452, 1.248], [8.643, 2.078, 3.859], [11.721, 13.063, 12.778], [5.041, 6.188, 14.046], [5.263, 8.038, 10.479], [12.145, 1.771, 7.694]]}}, "structure_relaxed_by_dft": {"cubic_cell_side_angstrom": 14.428, "positions_angstrom": {"As": [[8.374, 11.438, 12.418], [13.203, 11.402, 1.194], [12.859, 8.405, 12.798], [2.027, 7.867, 11.912], [6.551, 4.677, 11.02], [3.656, 5.814, 2.506], [10.588, 5.299, 8.02], [14.008, 13.217, 9.922], [13.901, 5.949, 7.603], [4.529, 9.393, 6.943], [6.6, 1.681, 1.11], [3.571, 0.969, 11.68], [4.554, 12.635, 7.594], [8.34, 1.928, 7.56], [10.112, 1.881, 0.567], [1.142, 3.323, 1.332], [11.685, 6.001, 0.879], [4.903, 13.002, 0.066], [6.008, 11.334, 4.172], [3.005, 6.218, 6.822], [9.041, 8.06, 10.149], [13.458, 7.336, 9.664], [0.054, 0.868, 13.24], [6.61, 13.704, 9.901]], "Se": [[2.899, 13.313, 10.553], [6.399, 2.662, 9.696], [8.164, 3.133, 14.303], [12.743, 10.36, 6.024], [6.719, 10.115, 6.183], [7.546, 1.083, 11.217], [1.497, 2.176, 11.772], [2.799, 14.097, 8.333], [3.218, 0.229, 13.932], [5.664, 14.158, 6.106], [9.114, 13.64, 12.987], [11.602, 6.42, 3.264], [4.256, 7.642, 5.328], [11.825, 3.261, 13.8], [5.653, 9.397, 2.786], [12.342, 1.539, 12.221], [9.557, 0.489, 5.843], [8.637, 6.75, 8.126], [11.69, 5.772, 10.195], [9.28, 6.28, 3.442], [8.122, 0.093, 2.061], [2.982, 9.097, 10.032], [0.684, 6.126, 10.975], [0.093, 12.985, 12.394], [0.299, 11.959, 3.02], [0.281, 10.834, 7.261], [10.154, 2.212, 9.191], [11.356, 10.364, 13.203], [3.315, 11.269, 5.969], [1.811, 3.034, 6.743], [3.771, 10.952, 13.783], [11.875, 6.837, 6.585], [4.926, 4.056, 12.716], [3.526, 4.272, 5.531], [4.023, 13.041, 2.35], [8.576, 12.736, 8.845], [5.037, 5.637, 9.4], [10.771, 9.585, 9.577], [11.587, 10.368, 2.65], [6.288, 7.995, 12.687], [14.386, 10.762, 9.562], [7.681, 10.686, 0.208], [13.027, 13.866, 7.028], [8.359, 3.778, 6.077], [6.207, 2.75, 3.27], [9.846, 7.169, 14.295], [13.511, 7.548, 0.499], [7.143, 9.454, 9.425], [6.007, 6.02, 1.893], [14.403, 1.966, 8.771], [3.549, 3.653, 1.432], [10.639, 2.929, 2.674], [6.123, 12.129, 11.657], [11.434, 12.43, 5.946], [12.242, 13.59, 0.93], [0.871, 7.135, 6.068], [0.504, 9.631, 12.625], [8.461, 11.796, 4.068], [8.761, 8.578, 3.53], [13.936, 0.911, 3.569], [0.43, 4.775, 3.126], [1.533, 1.204, 2.457], [11.66, 13.258, 10.236], [2.802, 7.128, 0.578], [1.326, 9.848, 3.011], [11.954, 3.411, 5.742]], "Sn": [[14.364, 3.015, 4.96], [3.528, 10.542, 1.862], [10.326, 9.176, 7.003], [7.908, 12.906, 6.35], [9.731, 9.4, 1.169], [8.566, 2.024, 3.88], [11.72, 13.044, 12.834], [5.006, 6.264, 13.998], [5.268, 7.991, 10.353], [12.187, 1.817, 7.727]]}}, "run_times": ["melt and quench on a learned NEP in LAMMPS, and an anneal on PET-MAD-S 1.6, 6 runs (100 atoms): 1,323 to 1,416 s each on 4 vCPUs (AMD EPYC).", "r²SCAN+rVV10 relaxation in VASP, 6 runs (100 atoms): 397 to 1,847 s each on 16 vCPUs (AMD EPYC).", "r²SCAN response to a field in VASP, 4 runs (100 atoms): 1,654 to 3,135 s each on 16 vCPUs (AMD EPYC, Intel Xeon).", "r²SCAN+rVV10 force constants in VASP, 4 runs (100 atoms): 474 to 960 s each on 16 vCPUs (AMD EPYC).", "r²SCAN+rVV10 elastic constants in VASP, 6 runs (100 atoms): 665 to 1,890 s each on 16 vCPUs (AMD EPYC, Intel Xeon).", "HSE06 levels in VASP, 4 runs (100 atoms): 200 to 281 s each on 16 vCPUs (AMD EPYC, Intel Xeon).", "r²SCAN optical spectrum in VASP, 4 runs (100 atoms): 364 to 980 s each on 16 vCPUs (AMD EPYC, Intel Xeon)."]}